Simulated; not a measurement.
{"formula": "Zr2CrB6", "space_group": "P6/mmm", "property": "orbital make-up of the electronic states", "method": {"name": "r²SCAN, with Löwdin's projections of the states", "program": "our DFT code", "known_error": "In our tests on 61 crystals, our DFT code and VASP agreed within 0.05 eV on a centre and 1 point on a share nine times in ten, but another choice of orbitals often changes a share by 10 to 60% of itself, and typically moves a centre by 0.1 eV, or by 0.3 for an early metal's d and 0.7 for a metal's p."}, "notes": ["Our DFT code projects the states on free atoms' orbitals, made orthogonal by Löwdin's method, and our own script averages over energy, so counts and shares are approximate.", "A shell's centre is the mean energy of the middle 80% of its filled states, over all its element's atoms, and its marks are the means around their 10% and 90% points. Its count includes its share of the bonds, so a formally empty shell has one too.", "Energies are from the Fermi level, and states are counted down to −17 eV. A shell may have gaps between its marks, so its centre is a mean and needn't be a level. Weight in a distant band can pull a mark far out, and the centre too.", "Densities of states are of both spins, and are converged to about 5%, except beside narrow peaks and in dips. Those at the Fermi level are averaged over about 0.1 eV, so beside a steep edge they take in its tail.", "The rest of the states lies in shells that aren't named, such as most elements' outer s, or in no orbital, as between the atoms. Most metals' empty p shells aren't projected on, so their neighbours' counts and shares take in part of that weight.", "The remaining notes are on the crystal's structure and ground state.", "r²SCAN puts the magnetic metals Cr, Fe and Co too low in energy beside many of their compounds, so one that has been made can seem unstable, most of all where that element is among its competing phases.", "r²SCAN can give a metal moments that are too large, or that the real one lacks, and can choose the wrong order."], "values": {"filled_shells": {"Zr 4d": {"electrons_per_atom": 3.0, "centre_eV": -3.74, "lower_mark_eV": -9.3, "upper_mark_eV": -0.8}, "Cr 3d": {"electrons_per_atom": 4.9, "centre_eV": -2.43, "lower_mark_eV": -5.6, "upper_mark_eV": -0.5}, "B 2p": {"electrons_per_atom": 2.5, "centre_eV": -4.87, "lower_mark_eV": -9.4, "upper_mark_eV": -2.2}}, "states_at_the_fermi_level_per_eV_per_atom": 0.15, "mean_states_per_eV_per_atom_in_ranges_from_the_fermi_level": {"−1.5 to 0 eV": 0.25, "−0.3 to 0 eV": 0.21, "0 to 0.3 eV": 0.19, "0 to 1.5 eV": 0.25}, "shares_at_the_fermi_level_percent": {"Cr 3d": 43, "Zr 4d": 33, "B 2p": 20, "the rest": 4}, "states_at_the_fermi_level_per_eV_per_atom_of_its_element": {"Zr 4d": 0.22, "Cr 3d": 0.57, "B 2p": 0.046}}, "structure": {"cell": {"a": 5.383, "c": 3.444}, "sites": [["Zr", "2c", "1/3", "2/3", 0], ["Cr", "1a", 0, 0, 0], ["B", "6k", 0.3276, 0, 0.5]], "relaxed_in": "r²SCAN", "starting_structure": "a guess, made by putting other elements into a known structure and scaling its cell"}, "ground_state": {"method": "r²SCAN", "program": "our DFT code", "energy_above_hull_meV_per_atom": 81, "magnetic_order": "ferromagnetic"}, "notes_on_the_results": {"notes": ["Within 1.5 eV of the Fermi level the density of states, per eV and atom and averaged over about 0.1 eV, is highest (0.35) at −0.45 eV. Within 1.5 eV of the Fermi level it is lowest (0.15) at −0.05 eV."]}, "run_times": {"this_property": ["Our DFT code, r²SCAN single point with density of states (9 atoms, 640 k-points, 3,724-point k-mesh for the density of states, spin-polarised): 16 s on 16 vCPUs (AMD EPYC)."]}}